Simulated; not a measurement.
{"material": "amorphous SiO₂/largely crystalline HfO₂ with an oxide layer of 50% Ge and 50% Nb", "family": "dipole layers between amorphous silica and largely crystalline hafnia", "design": {"dopant": "Nb", "codopant": "Ge", "share": 50}, "added_cations_1e14_per_cm2": {"Ge": 3.63, "Nb": 3.63}, "method": "Learned potentials made this structure. NEP89 quenched the two films, and PET-MAD relaxed them, and then, with every mass set to 25 u, melted the middle of the stack at 5000 K, held it at 3200 K for 4.5 ps, cooled it to 1400 K in 9 ps and then to 100 K, and relaxed it. r²SCAN at 500 eV (PAW, Γ point, dipole correction) then relaxed it for up to 12 steps, towards 0.12 eV/Å. Atoms tagged 0 stayed where the potentials put them, and those tagged 2 moved as one body. The undoped stacks' and crystalline oxides' values were calculated beforehand in the DFT code, with the same PAW files. A threshold shift is the vacuum step of a blank, which is the same stack with a layer of HfO₂, less this stack's.", "check_against_measurements": "This method missed its check: for six elements, differences between mean shifts were 0.32 V off, where 0.25 was allowed and predicting no change gives 0.44. That supports a large change's direction, and not its size. The other quantities are unchecked. No measured shift was compared for Ge. No measured shift was compared for Nb.", "limits": "There is no silicon channel, gate metal or fixed charge, and the layer was put at the interface by hand. The potentials have no explicit long-range electrostatics. PET-MAD's energies favour large dipoles more than r²SCAN's do, so it probably exaggerates differences between layers. The slab's free faces can set its gap. The melt's height is fixed by an assumed volume for each oxide, which the added thickness mostly repeats.", "note": "This is one small glass. Its step scatters from glass to glass by 0.6 to 1.2 V, depending on the layer, so only the mean of many is a prediction. A state's shares are as the DFT code divides it among the atoms, and another division would give other shares.", "zero_of_the_shifts": "The blank only adds HfO₂ to HfO₂, which should shift nothing, yet its vacuum step lies 0.26 ± 0.05 V from that of the stack with no layer, for an unknown cause. So the zero of these shifts is unsure by about that much, and those from the blank were mostly more negative than the measured ones. This layer's mean shift is negative from the blank and positive from the stack with no layer, so the calculation doesn't show which way it moves a threshold.", "threshold_shift_of_all_cells_V": {"mean": -0.135, "standard_error": 0.064, "cells": 125, "mean_from_the_stack_with_no_layer": 0.124}, "left_out_of_the_mean_because": "the gap was under 0.2 eV", "r2SCAN": {"vacuum_step_hafnia_less_silica_eV": -1.638, "slab_gap_eV": 0.011, "highest_filled_state_shares": {"O": 0.92, "Si": 0.03, "Hf": 0.01, "Ge": 0.04, "Nb": 0.0}, "lowest_empty_state_shares": {"O": 0.95, "Si": 0.0, "Hf": 0.04, "Ge": 0.01, "Nb": 0.01}, "threshold_shift_V": 0.256, "largest_force_left_eV_per_angstrom": 0.118, "dopants": {"Ge": {"effective_coordination_number": 3.54, "oxygen_bond_angstrom": 1.783, "share_of_its_oxygens_on_Si": 0.57, "share_of_its_oxygens_on_Hf": 0.21}, "Nb": {"effective_coordination_number": 4.94, "oxygen_bond_angstrom": 1.952, "share_of_its_oxygens_on_Si": 0.14, "share_of_its_oxygens_on_Hf": 0.73}}, "Si_O_Si_bridges": 42, "oxygens_on_one_Si": 13, "O_O_bonds": 0}, "structure_from_the_learned_potentials": {"cell_angstrom": [10.5, 10.5, 29.0], "elements": "O O O O O O O O Si O Si O O O Si O Si O O Si O Si O O Si Si Si O O O Si O O O Si O Si O O O Si O O O O O O O O Si Si Si Si O Si O O O O Si O O Si O Si O Si O O O Si Si Hf O O Hf Hf O O O O Hf O O O O O Hf O Hf O O O O Hf O O Hf O Hf O Hf O O O O O O Hf O O O O Hf Hf Hf O Hf O O Hf O O O Hf O Hf O O O Hf Hf O O Hf O Hf O O O Hf O Hf O Ge Ge O O O O O O Nb O O Nb O O O O Nb O O O O Ge Nb O O Ge", "tags": "00101010110110110010100000011110010101010110100010100010111100111010101121212222121221211112112121121212221122221211212211212212212211211112121111111111111111111111111111", "positions_angstrom": [[5.346, 7.885, 5.352], [6.791, 5.822, 5.752], [4.419, 9.048, 12.55], [0.037, 2.566, 6.568], [6.948, 5.914, 12.236], [3.437, 4.273, 7.987], [3.946, 4.359, 20.338], [1.665, 0.792, 5.6], [3.637, 8.911, 11.116], [6.745, 0.364, 10.254], [1.586, 2.216, 6.362], [7.298, 4.866, 9.769], [0.257, 8.069, 10.907], [2.336, 8.826, 7.098], [7.577, 10.034, 9.123], [1.618, 3.408, 9.741], [7.77, 0.373, 6.2], [4.191, 5.452, 5.728], [8.605, 1.564, 11.597], [1.474, 7.513, 7.574], [5.963, 2.286, 11.767], [8.383, 5.905, 6.022], [7.542, 0.557, 7.796], [5.347, 9.317, 7.548], [9.937, 8.491, 5.812], [5.214, 8.133, 8.663], [2.143, 9.734, 5.737], [9.829, 3.806, 11.405], [4.585, 2.588, 18.77], [2.854, 7.472, 11.473], [9.767, 9.322, 11.124], [5.153, 6.782, 7.747], [8.458, 3.424, 7.887], [0.982, 2.505, 12.767], [2.932, 2.97, 8.802], [2.371, 0.655, 13.691], [5.375, 6.476, 6.15], [8.554, 8.78, 12.03], [8.534, 5.994, 7.647], [8.573, 9.432, 14.64], [9.028, 3.075, 6.389], [6.899, 0.122, 12.926], [10.044, 4.998, 9.282], [8.937, 9.77, 5.901], [1.228, 5.577, 11.178], [9.098, 7.178, 5.275], [3.725, 9.862, 5.296], [1.899, 6.135, 6.795], [6.921, 8.57, 9.032], [8.52, 4.809, 8.757], [6.432, 6.524, 13.639], [2.922, 4.879, 6.556], [5.168, 9.394, 5.92], [10.449, 7.977, 7.266], [7.702, 9.246, 13.297], [0.84, 8.941, 5.033], [4.114, 9.024, 9.599], [9.139, 9.885, 9.736], [0.114, 10.363, 12.117], [1.626, 10.068, 12.674], [6.382, 10.398, 5.486], [2.355, 1.893, 7.748], [1.489, 7.069, 10.664], [4.022, 2.402, 9.854], [7.056, 1.118, 11.626], [8.192, 1.866, 5.692], [2.372, 2.327, 13.551], [2.261, 3.598, 5.764], [1.808, 7.177, 9.098], [8.988, 4.465, 5.537], [0.483, 4.351, 10.416], [4.578, 2.983, 11.29], [3.812, 2.402, 23.542], [1.737, 8.672, 13.495], [2.523, 4.156, 23.912], [5.313, 0.615, 18.819], [1.146, 4.154, 22.442], [0.024, 9.405, 22.146], [7.804, 5.898, 21.952], [7.798, 9.4, 21.951], [9.26, 7.73, 19.852], [3.809, 9.402, 23.543], [2.538, 3.14, 14.935], [5.277, 5.904, 22.144], [4.963, 7.653, 23.963], [9.329, 9.582, 17.95], [2.55, 9.403, 21.96], [2.871, 4.594, 16.305], [4.761, 4.557, 16.754], [8.314, 5.445, 16.482], [7.312, 5.906, 14.831], [7.768, 7.651, 23.904], [3.798, 0.687, 20.117], [9.281, 0.674, 19.985], [1.146, 7.656, 22.444], [4.312, 6.354, 18.896], [2.518, 0.653, 23.914], [2.566, 9.515, 19.828], [1.646, 7.643, 20.296], [3.814, 5.902, 23.54], [5.278, 1.002, 16.697], [6.398, 4.154, 22.437], [1.316, 0.625, 20.321], [10.209, 7.655, 23.967], [4.965, 4.153, 23.965], [2.52, 7.656, 23.916], [6.562, 4.25, 20.148], [1.369, 4.108, 20.371], [9.057, 9.402, 23.535], [2.554, 5.906, 21.959], [0.027, 2.405, 22.146], [5.273, 9.405, 22.147], [9.487, 2.387, 18.082], [9.059, 2.404, 23.536], [2.395, 5.729, 19.707], [0.298, 0.756, 18.374], [4.96, 0.654, 23.967], [8.165, 9.504, 19.874], [7.767, 0.656, 23.9], [10.207, 0.654, 23.964], [0.013, 7.608, 18.193], [4.302, 9.159, 18.705], [7.77, 4.156, 23.913], [6.666, 7.678, 20.162], [6.39, 0.655, 22.435], [7.801, 2.412, 21.952], [5.714, 7.74, 18.372], [0.03, 5.906, 22.151], [10.212, 4.152, 23.966], [6.656, 0.553, 20.383], [1.144, 0.654, 22.442], [9.059, 5.902, 23.538], [6.898, 2.097, 18.432], [6.624, 8.055, 16.518], [6.393, 7.654, 22.434], [9.243, 7.555, 16.484], [8.146, 5.806, 19.816], [2.751, 4.22, 18.23], [9.124, 2.454, 14.132], [2.552, 2.401, 21.96], [8.277, 2.453, 19.846], [5.274, 2.405, 22.146], [2.743, 2.555, 19.782], [3.996, 8.717, 15.095], [6.085, 5.698, 10.726], [9.744, 2.506, 12.541], [9.375, 5.804, 18.218], [4.801, 6.366, 13.704], [0.262, 1.148, 16.242], [9.954, 4.308, 16.012], [3.549, 2.723, 12.513], [4.797, 4.555, 11.078], [8.111, 9.164, 16.472], [6.872, 9.623, 18.3], [5.291, 7.092, 10.149], [3.247, 7.481, 13.98], [2.515, 6.262, 15.145], [8.029, 0.859, 16.194], [6.607, 8.144, 13.65], [1.92, 1.793, 18.173], [9.515, 2.45, 16.043], [1.551, 6.423, 17.945], [7.532, 3.442, 16.24], [1.278, 9.369, 18.294], [9.105, 4.159, 20.264], [6.719, 1.941, 16.682], [5.068, 4.443, 18.774], [2.479, 10.058, 11.28], [6.807, 5.772, 18.108], [4.626, 10.199, 14.087]]}, "structure_after_r2SCAN": {"cell_angstrom": [10.5, 10.5, 29.0], "elements": "O O O O O O O O Si O Si O O O Si O Si O O Si O Si O O Si Si Si O O O Si O O O Si O Si O O O Si O O O O O O O O Si Si Si Si O Si O O O O Si O O Si O Si O Si O O O Si Si Hf O O Hf Hf O O O O Hf O O O O O Hf O Hf O O O O Hf O O Hf O Hf O Hf O O O O O O Hf O O O O Hf Hf Hf O Hf O O Hf O O O Hf O Hf O O O Hf Hf O O Hf O Hf O O O Hf O Hf O Ge Ge O O O O O O Nb O O Nb O O O O Nb O O O O Ge Nb O O Ge", "tags": "00101010110110110010100000011110010101010110100010100010111100111010101121212222121221211112112121121212221122221211212211212212212211211112121111111111111111111111111111", "positions_angstrom": [[5.346, 7.885, 5.352], [6.791, 5.822, 5.752], [4.303, 9.162, 12.5], [0.037, 2.566, 6.568], [6.871, 5.914, 12.235], [3.437, 4.273, 7.987], [3.499, 4.516, 20.222], [1.665, 0.792, 5.6], [3.549, 8.963, 11.076], [6.669, 0.339, 10.22], [1.586, 2.216, 6.362], [7.299, 4.845, 9.778], [0.184, 8.024, 10.876], [2.336, 8.826, 7.098], [7.561, 10.062, 9.11], [1.621, 3.402, 9.75], [7.77, 0.373, 6.2], [4.191, 5.452, 5.728], [8.548, 1.617, 11.441], [1.474, 7.513, 7.574], [5.924, 2.328, 11.728], [8.383, 5.905, 6.022], [7.542, 0.557, 7.796], [5.347, 9.317, 7.548], [9.937, 8.491, 5.812], [5.214, 8.133, 8.663], [2.143, 9.734, 5.737], [9.828, 3.894, 11.41], [4.106, 2.726, 18.676], [2.811, 7.501, 11.468], [9.696, 9.274, 11.097], [5.153, 6.782, 7.747], [8.458, 3.424, 7.887], [0.9, 2.337, 12.62], [2.932, 2.97, 8.802], [2.344, 0.609, 13.608], [5.375, 6.476, 6.15], [8.472, 8.746, 11.998], [8.534, 5.994, 7.647], [8.41, 9.485, 14.612], [9.028, 3.075, 6.389], [6.876, 0.186, 12.854], [10.055, 5.009, 9.254], [8.937, 9.77, 5.901], [1.247, 5.578, 11.162], [9.098, 7.178, 5.275], [3.725, 9.862, 5.296], [1.899, 6.135, 6.795], [6.914, 8.572, 8.955], [8.52, 4.809, 8.757], [6.268, 6.602, 13.561], [2.922, 4.879, 6.556], [5.168, 9.394, 5.92], [10.449, 7.977, 7.266], [7.606, 9.284, 13.23], [0.84, 8.941, 5.033], [4.105, 9.005, 9.588], [9.092, 9.862, 9.715], [-0.009, 10.349, 12.077], [1.514, 10.072, 12.586], [6.382, 10.398, 5.486], [2.355, 1.893, 7.748], [1.453, 7.07, 10.642], [4.021, 2.379, 9.837], [7.007, 1.16, 11.553], [8.192, 1.866, 5.692], [2.277, 2.279, 13.435], [2.261, 3.598, 5.764], [1.824, 7.198, 9.098], [8.988, 4.465, 5.537], [0.489, 4.366, 10.39], [4.535, 3.005, 11.256], [3.319, 2.57, 23.423], [1.566, 8.672, 13.396], [2.03, 4.323, 23.793], [4.855, 0.772, 18.68], [0.654, 4.322, 22.323], [-0.468, 9.573, 22.027], [7.312, 6.066, 21.832], [7.306, 9.567, 21.832], [8.785, 7.896, 19.812], [3.316, 9.57, 23.424], [2.331, 3.095, 14.819], [4.785, 6.071, 22.025], [4.47, 7.82, 23.844], [8.89, 9.715, 17.896], [2.058, 9.571, 21.84], [2.584, 4.572, 16.135], [4.454, 4.565, 16.642], [8.004, 5.551, 16.459], [7.067, 6.024, 14.815], [7.276, 7.819, 23.785], [3.343, 0.838, 19.992], [8.815, 0.813, 19.913], [0.653, 7.823, 22.325], [3.902, 6.469, 18.716], [2.025, 0.821, 23.795], [2.13, 9.679, 19.722], [1.144, 7.804, 20.148], [3.322, 6.07, 23.421], [4.818, 1.188, 16.562], [5.905, 4.322, 22.318], [0.868, 0.798, 20.184], [9.716, 7.823, 23.848], [4.472, 4.321, 23.846], [2.028, 7.823, 23.796], [6.109, 4.387, 20.057], [0.908, 4.293, 20.22], [8.564, 9.57, 23.416], [2.062, 6.074, 21.84], [-0.466, 2.573, 22.027], [4.78, 9.573, 22.028], [9.006, 2.502, 17.994], [8.566, 2.572, 23.417], [1.984, 5.913, 19.58], [-0.181, 0.9, 18.292], [4.468, 0.822, 23.848], [7.685, 9.658, 19.78], [7.275, 0.823, 23.781], [9.715, 0.822, 23.845], [-0.395, 7.798, 18.202], [3.861, 9.294, 18.607], [7.278, 4.324, 23.794], [6.194, 7.83, 20.019], [5.898, 0.822, 22.316], [7.308, 2.58, 21.833], [5.276, 7.899, 18.219], [-0.463, 6.074, 22.032], [9.719, 4.32, 23.847], [6.2, 0.768, 20.236], [0.651, 0.822, 22.323], [8.566, 6.07, 23.419], [6.414, 2.315, 18.267], [6.198, 8.238, 16.363], [5.9, 7.822, 22.315], [8.81, 7.634, 16.51], [7.691, 6.013, 19.736], [2.356, 4.399, 18.098], [8.987, 2.551, 13.988], [2.06, 2.568, 21.841], [7.783, 2.552, 19.721], [4.782, 2.573, 22.027], [2.292, 2.704, 19.688], [3.737, 8.726, 15.013], [6.076, 5.667, 10.706], [9.673, 2.518, 12.422], [9.026, 5.933, 18.237], [4.643, 6.443, 13.584], [-0.19, 1.221, 16.184], [9.601, 4.382, 15.986], [3.483, 2.735, 12.463], [4.742, 4.578, 11.02], [7.72, 9.289, 16.383], [6.421, 9.784, 18.178], [5.393, 7.134, 10.152], [3.052, 7.476, 13.864], [2.298, 6.221, 14.989], [7.584, 0.951, 16.067], [6.464, 8.214, 13.532], [1.439, 1.997, 18.063], [9.1, 2.547, 15.906], [1.129, 6.594, 17.85], [7.171, 3.53, 16.042], [0.857, 9.541, 18.186], [8.625, 4.298, 20.158], [6.295, 2.082, 16.52], [4.666, 4.573, 18.645], [2.338, 10.054, 11.175], [6.425, 5.916, 18.004], [4.457, 10.205, 14.086]]}, "run_times": ["melt and quench of 2 cells with the learned potential PET-MAD, 64 runs (170 atoms): 2,487 to 5,472 s each on 4 vCPUs (AMD EPYC, Intel Xeon).", "r²SCAN relaxation, 128 runs (170 atoms): 121 to 1,749 s each on 16 vCPUs (AMD EPYC, Intel Xeon).", "HSE06 single point, 4 runs (170 atoms): 461 to 986 s each on 16 vCPUs (AMD EPYC, Intel Xeon)."]}